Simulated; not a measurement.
{"formula": "Zn3GaAl", "space_group": "C2/m", "property": "Bader charges", "method": {"name": "r²SCAN, with Bader's analysis of the density", "program": "our DFT code", "known_error": "In our tests on over 100 crystals, our DFT code's and VASP's mean charges of an element differed by 0.01 e in the median, and by about 0.3 e at most, in perchlorates, where our DFT code's match a calculation with all the electrons."}, "notes": ["Sites are numbered by element in the order of the structure's list, and are given only where an element's atoms differ by 0.05 e or more.", "A Bader charge is not an oxidation state: in a salt it's usually smaller, and in an alloy it also counts how the atoms share the space.", "Our own script averages the atoms' charges, and gives any maximum of the density on a bond between two like atoms of a non-metal or metalloid to those atoms.", "Electrons between the atoms, as in an electride, count as an atom's unless the density has a maximum there."], "values": {"mean_charges_e": {"Zn": -0.15, "Ga": -0.05, "Al": 0.51}, "charges_of_unlike_sites_e": {"Zn1": 0.0, "Zn2": -0.23}, "mean_basin_volumes_Å3": {"Zn": 16.6, "Ga": 18.2, "Al": 14.4}}, "structure": {"cell": {"a": 12.319, "b": 10.205, "c": 2.626, "beta": 89.33}, "sites": [["Zn", "4i", 0.1773, 0, 0.3011], ["Zn", "8j", 0.1677, 0.2936, 0.2601], ["Ga", "4g", 0, 0.1409, 0], ["Al", "4i", 0.4033, 0, 0.2445]], "relaxed_in": "r²SCAN", "starting_structure": "a calculated one from the Alexandria database"}, "ground_state": {"method": "r²SCAN", "program": "our DFT code", "energy_above_hull_meV_per_atom": 113, "magnetic_order": "none"}, "notes_on_the_results": {"notes": ["The remaining notes are on the crystal's structure and ground state.", "Another structure of this formula, one from Alexandria in space group P6_3mc, lies 52 meV per atom below the crystal."]}, "run_times": {"this_property": ["Our DFT code, r²SCAN single point with Bader charges (10 atoms, 528 k-points): 8 s on 16 vCPUs (AMD EPYC)."]}}